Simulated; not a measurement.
{"formula": "Pd5InSe", "space_group": "P4/mmm", "property": "barrier to an atom's migration", "of": {"atom": "Se", "mechanism": "vacancy", "path": "the easiest"}, "method": {"name": "r²SCAN in a supercell, on paths from nudged elastic bands in the learned potential PET-MAD", "program": "The DFT code, with UPET 0.3.1 and ASE 3.30 for the paths", "known_error": ""}, "notes": ["The barrier is the least energy, above the lowest form of one isolated vacancy, at which the hops that were found join into an endless path. The energy to make the vacancy, its binding to other defects, and zero-point motion are left out.", "The supercell has 56 atoms and repeats every 10.7 Å, with the crystal's lattice held. The vacancy is neutral, since the crystal is a metal.", "The potential's own figures and the size corrections come from structures that the learned potential PET-MAD relaxed and DFT didn't. The potential was trained on r²SCAN.", "Each energy has its own size correction, for the strain between the defect and its periodic copies, which the potential finds in a cell of 224 atoms.", "The search follows a limited number of forms and hops, and can miss a lower path.", "Fixed settings of the search for hops, unless a run says otherwise: BFGS relaxes the defect's forms to 0.015 eV/Å or for 150 steps, whichever comes first. Each hop is first relaxed halfway along, in up to 5 of the roomiest ways past the atoms in between. Only hops that may bear on a barrier, and a few more, get a band, by one of those ways. Another way gets one only if its middle lies below that band's top, so a lower way can be missed. A band starts with 5 to 9 images between its ends, and has springs of 1 eV/Å² and the improved tangent. FIRE moves it to 0.3 eV/Å or for 25 steps, and then, with its top image climbing and looser limits for the others, to 0.04 eV/Å or for 80 steps. A band that passes a resting place is split there. A top image that hasn't settled is then moved on its own, by BFGS. A hop is given up if its ends relax to other places, if over 0.12 eV/Å is left on its top image, or if an atom jumps over 2.2 Å between images. In a larger cell BFGS relaxes each form and saddle to 0.01 eV/Å or for 110 steps, with a saddle kept from moving along its unstable mode, or along its band if none is found. It counts as lost there if its fastest atom's distance to one of its 4 nearest neighbours changes by over 0.3 Å. Any band still running 120 minutes into the search is stopped, and so is any relaxation at 180 minutes.", "Fixed settings of the denser bands in PET-MAD: up to 12 hops that still have no saddle, and may decide the easiest path or the barrier that was asked for, get such bands from two starts, and keep the lower. Those have 7 to 35 images between their ends, whatever number the run has set, and springs of 5 eV/Å². FIRE moves them whole for up to 250 steps, and only then do their top images climb, by BFGS. They are given up 220 minutes into the search, and in this potential the search's other two limits on time are 180 minutes longer than usual.", "Fixed settings of DFT's correction of a hop: it takes up to 10 quasi-Newton steps, which start from the potential's force constants and move no atom over 0.2 Å. They end once the next is predicted to change the energy by under 0.02 eV, or 0.06 after the last that is allowed, and that change is added. A saddle whose first forces reach 0.15 eV/Å (rms) is also tested by a step off it, if any step is left."], "values": {"barrier_eV": 2.24, "path_crosses_the_crystal": "in the ab plane", "hops_calculated_in_DFT": [{"between": "two Se sites", "length_Å": 4.05, "direction": "along a", "saddle_above_the_lowest_form_eV": 2.24}], "neighbours_of_the_moving_atom": {"at_the_limiting_saddle": "4 Pd at 2.31 to 2.42 Å, 2 more Pd at 3.19 Å and 1 Se at 3.35 Å", "nearest_other_atom_there": "Pd at 3.40 Å", "nearest_Pd_there_had_they_not_moved": "2.00 to 2.28 Å", "nearest_Pd_when_it_is_on_its_lattice_site": "8 at 2.56 Å"}, "size_correction_in_the_barrier_eV": 0.09, "by_the_learned_potential_alone": {"barrier_eV": 2.06, "energies_along_the_limiting_hop_without_size_correction_eV": [0.0, 0.38, 1.44, 1.97, 1.9, 1.83, 1.9, 1.97, 1.42, 0.39, 0.0], "limiting_hop_bows_by_Å": 1.4}}, "structure": {"cell": {"a": 4.048, "c": 7.064}, "sites": [["Pd", "1a", 0, 0, 0], ["Pd", "4i", 0, 0.5, 0.2788], ["In", "1c", 0.5, 0.5, 0], ["Se", "1b", 0, 0, 0.5]], "relaxed_in": "r²SCAN", "starting_structure": "a calculated one from the Materials Project"}, "ground_state": {"method": "r²SCAN", "program": "dft", "energy_above_hull_meV_per_atom": 1, "magnetic_order": "none"}, "notes_on_the_results": {"notes": ["For the vacancy, DFT's energy is that of a structure which the potential relaxed and DFT didn't, since DFT's forces on it were already small.", "In the potential, and before any correction for the cell's size, the limiting hop has a resting place on the way, 0.15 eV below the saddle.", "On the potential's vacancy and saddle, r²SCAN found forces of 0.06 eV/Å (rms). Relaxing the saddle in r²SCAN moved atoms by up to 0.11 Å. That took 1 step for the saddle.", "Of 2 candidate hops, the potential has a finished band for each. With no correction for the cell's size, it has the limiting hop's top at 1.97 eV. The lowest hop that this calculation left to the potential is one of 5.72 Å along ⟨110⟩, with its top at 2.43 eV.", "No barrier is given for all three directions, since Se's sites don't join up in all three directions by hops of up to 6.3 Å, the longest that the search follows.", "In the supercell the potential has 1.97 eV for the saddle that limits its own easiest path, and on the same structures, with no atom moved, a second potential, PET-OMat, has 2.02 eV."]}, "run_times": {"this_property": ["The learned potential PET-MAD, relaxations and nudged elastic bands for a vacancy's hops, then single points of the smaller cell in PET-OMat (55 atoms, at least 2 paths, minima and saddles relaxed again with 223 atoms): 2.7 min on 16 vCPUs (AMD EPYC).", "The learned potential PET-MAD, finite-difference Hessian to precondition DFT's steps, 2 runs (55 atoms): 60 to 62 s each on 4 vCPUs (AMD EPYC).", "r²SCAN single point, 3 runs (55 atoms, 75 k-points): 41 s to 1.8 min each on 16 vCPUs (AMD EPYC), summing to 3.9 min.", "Together these used 1.9 vCPU-hours."]}}